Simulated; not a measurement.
{"formula": "Cd(CH4N2S)2(SCN)2·2H2O", "space_group": "P-1", "property": "Seebeck coefficient against doping and temperature", "of": {"carriers": "electrons"}, "method": {"name": "Boltzmann equation at a constant relaxation time, on HSE06's bands with spin–orbit coupling, as our own script fitted them to its levels and r²SCAN's", "program": "The DFT code and BoltzTraP2 26.3.1", "known_error": "In our only tests with gaps over 1 eV in r²SCAN, on three oxides and TiCoSb, whose gaps reach 2.2 eV, it fell short of all 14 measured coefficients, typically by a third. Our checks add no k-points between the lines that a note describes, so a value can occasionally be off by several times what they show, above all where many bands cross near an edge, as in a supercell."}, "notes": ["Each mass is that of one parabolic band with as many electrons and the same conductivity or Seebeck coefficient.", "The values without an axis are for grains of all orientations side by side. In so low a symmetry the axes are the conductivity's principal ones, which are found anew at each doping and temperature.", "While one sign of carrier conducts, the coefficient depends on how the relaxation time changes with energy, and not on its length. The second set of values has scattering in proportion to the density of states, which in doped crystals missed measurements by more, nearly always falling short, and sometimes had the wrong sign.", "The highest power factor is sought among the dopings of 10¹⁷ to 10²¹ per cm³ that give the coefficient the carriers' own sign, and leave the Fermi level within 0.5 eV of the gap.", "Doping only moves the Fermi level in the static crystal's bands, which is crude at 10²¹ per cm³. Phonon drag and polarons are left out, and whether the crystal can be so doped or so heated isn't calculated.", "The remaining notes are on the crystal's structure and ground state.", "The gap in r²SCAN+rVV10 is typically 20 to 30% too narrow, by our tests."], "values": {"net_doping_per_cm3": [1e+18, 1e+19, 1e+20, 1e+21], "seebeck_coefficient_microvolt_per_K": {"300 K": [-662, -464, -268, -86], "600 K": [-718, -520, -321, -120], "900 K": [-737, -539, -340, -134]}, "seebeck_coefficient_with_scattering_by_density_of_states_microvolt_per_K": {"300 K": [-621, -423, -230, -69], "600 K": [-696, -498, -301, -110], "900 K": [-727, -528, -330, -130]}, "seebeck_coefficient_by_axis_microvolt_per_K": {"best conducting": {"300 K": [-667, -469, -273, -93], "600 K": [-724, -525, -327, -124], "900 K": [-740, -542, -343, -136]}, "second": {"300 K": [-653, -455, -259, -72], "600 K": [-706, -508, -309, -108], "900 K": [-728, -529, -330, -125]}, "third": {"300 K": [-665, -467, -270, -94], "600 K": [-725, -526, -328, -129], "900 K": [-748, -549, -350, -147]}}, "conductivity_over_relaxation_time_1e18_per_ohm_m_s": {"300 K": [0.015, 0.15, 1.5, 13], "600 K": [0.012, 0.12, 1.2, 11], "900 K": [0.01, 0.1, 0.99, 8.5]}, "conductivity_over_relaxation_time_by_axis_1e18_per_ohm_m_s": {"best conducting": {"300 K": [0.026, 0.26, 2.6, 23], "600 K": [0.022, 0.22, 2.2, 19], "900 K": [0.018, 0.18, 1.8, 16]}, "second": {"300 K": [0.017, 0.16, 1.6, 13], "600 K": [0.012, 0.12, 1.2, 9.7], "900 K": [0.0093, 0.093, 0.91, 7.6]}, "third": {"300 K": [0.0039, 0.039, 0.38, 3.3], "600 K": [0.0032, 0.032, 0.32, 2.8], "900 K": [0.0027, 0.027, 0.27, 2.4]}}, "fermi_level_above_the_conduction_band_bottom_eV": {"300 K": [-0.14, -0.08, -0.01, 0.08], "600 K": [-0.33, -0.21, -0.09, 0.06], "900 K": [-0.54, -0.36, -0.18, 0.03]}, "conductivity_mass_in_electron_masses": {"300 K": [1.8, 1.8, 1.9, 2.1], "600 K": [2.3, 2.3, 2.3, 2.6], "900 K": [2.8, 2.8, 2.8, 3.3]}, "seebeck_mass_in_electron_masses": {"300 K": [3.7, 3.7, 3.7, 3.0], "600 K": [2.8, 2.8, 2.8, 2.2], "900 K": [2.2, 2.2, 2.2, 1.7]}, "highest_power_factor_over_relaxation_time_1e10_W_per_m_K2_s": {"300 K": 14, "600 K": 19, "900 K": 18}, "doping_at_that_power_factor_per_cm3": {"300 K": 3e+20, "600 K": 5e+20, "900 K": 5e+20}, "seebeck_coefficient_at_that_power_factor_microvolt_per_K": {"300 K": -168, "600 K": -188, "900 K": -198}, "gap_of_these_bands_eV": 4.73}, "structure": {"cell": {"a": 5.76, "b": 7.15, "c": 8.66, "alpha": 75.14, "beta": 77.95, "gamma": 89.74}, "sites": [["Cd", "1a", 0, 0, 0], ["C", "2i", 0.0767, 0.2039, 0.5646], ["C", "2i", 0.4949, 0.2272, 0.0258], ["O", "2i", 0.3088, 0.5721, 0.6831], ["N", "2i", 0.1527, 0.8458, 0.4002], ["N", "2i", 0.1701, 0.3281, 0.4224], ["N", "2i", 0.3062, 0.1471, 0.0765], ["H", "2i", 0.0651, 0.3797, 0.3423], ["H", "2i", 0.2255, 0.9452, 0.2947], ["H", "2i", 0.2567, 0.7861, 0.4793], ["H", "2i", 0.2858, 0.593, 0.7922], ["H", "2i", 0.3061, 0.4312, 0.6999], ["H", "2i", 0.3475, 0.3639, 0.39], ["S", "2i", 0.2424, 0.6621, 0.0414], ["S", "2i", 0.2591, 0.1133, 0.6981]], "relaxed_in": "r²SCAN+rVV10", "starting_structure": "a measured one from the Crystallography Open Database"}, "ground_state": {"method": "r²SCAN+rVV10", "program": "dft", "energy_above_hull_meV_per_atom": 88, "magnetic_order": "none"}, "notes_on_the_results": {"notes": ["The bands are r²SCAN's, corrected by a fit to HSE06's own levels at 38 k-points. Near the edges the fit misses a point that is left out of it by about 2 meV, on average.", "The bands have a gap of 4.73 eV, against a gap of 3.95 eV in r²SCAN with spin–orbit coupling.", "Within 0.3 eV of their bottom, the conduction bands have minima at a point near k = (0.32, 0.2, 0.58) (2 valleys). Here k is in the reciprocal axes of the conventional cell. Valleys with a barrier of under 15 meV between them count as one. Where two bands cross, the interpolation can make the crossing look like a valley.", "The sums count the calculated bands' states within 1.2 eV of the band edges, with BoltzTraP2's limit on the Fermi function's argument (fd._FD_XMAX) set to 60. For the second set, our script finds the mean squared velocity at each energy in bins of 0.005 meV, on up to eight randomly shifted k-meshes.", "BoltzTraP2 interpolated the bands from 788 k-points that symmetry leaves distinct, and misses further points near the edges by about 1 meV. The crystal's lattice planes lie up to 8.2 Å apart, so each k-point near a band edge was put on a line of 16 across the zone, at right angles to those planes. As a check, the sums were repeated with lines of half as many, and with a Fourier series that is smoother from one line to the next, each time with other random shifts. That changes the given tables of Seebeck coefficients and conductivities by 1% or less, with a coefficient's size taken as at least 86 μV/K and at most 500.", "The remaining notes are on the crystal's structure and ground state.", "Its volume ends 5% smaller than in the measured structure from which it began. The calculation leaves out thermal and zero-point expansion."]}, "run_times": {"this_property": ["r²SCAN single point, 2 runs (29 atoms): 7 s (36 k-points) and 13 s (128 k-points) on 16 vCPUs (AMD EPYC).", "r²SCAN single point with band energies, 4 runs (29 atoms, 36 k-points): from 8 s (bands at 45 k-points) to 11 s (bands at 71 k-points) on 16 vCPUs (AMD EPYC), summing to 38 s.", "r²SCAN+SOC single point with band energies, 5 runs (29 atoms, 36 k-points): from 17 s (bands at 7 k-points) to 63 s (bands at 96 k-points) on 16 vCPUs (AMD EPYC), summing to 3.4 min.", "Gaussian-process model of a hybrid's correction to the bands, 3 runs: 1 to 2 s each on 4 vCPUs (Intel Xeon), summing to 5 s.", "HSE06+SOC single point with band energies, 2 runs (29 atoms, 12 k-points, light settings): 94 s (bands at 13 k-points) and 2.2 min (bands at 18 k-points) on 16 vCPUs (AMD EPYC).", "r²SCAN+SOC single point with band energies, 5 runs (29 atoms, 36 k-points): from 1.7 min (bands at 107 k-points) to 2.0 min (bands at 106 k-points) on 16 vCPUs (Intel Xeon), summing to 9.5 min.", "BoltzTraP2, band interpolation and Boltzmann transport, 3 runs (29 atoms, 13 bands): from 17 s (396 irreducible k-points) to 31 s (788 irreducible k-points) on 4 vCPUs (AMD EPYC), summing to 76 s.", "BoltzTraP2, band interpolation and search for valleys (29 atoms, 13 bands, 260 irreducible k-points): 2 s on 4 vCPUs (AMD EPYC).", "Together these used 4.8 vCPU-hours."]}}